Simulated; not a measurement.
{"formula": "CoBr2·6H2O", "space_group": "C2/m", "property": "altermagnetism and spin splitting", "method": {"name": "r²SCAN+U+rVV10 (U = 2.3 eV on Co)", "program": "dft", "known_error": "Its classing of a given order agreed with a second analysis for all 137 antiferromagnets in our tests, so it is as sure as the calculated order and structure."}, "notes": ["In the calculated order, spins are opposed in all of the Co–Co pairs at 6.52 Å and in none at 6.67 Å. The real crystal's pattern can be another.", "The remaining notes are on the crystal's structure and ground state.", "In our tests on oxides, the gap in r²SCAN with a U missed measured ones by 0.5 eV on average, and was about as often too wide as too narrow.", "r²SCAN+U+rVV10 can choose the wrong magnetic order, or give one to a crystal that really has none."], "values": {"is_altermagnet": false, "largest_spin_moment_within_a_sphere_μB": 2.61}, "structure": {"cell": {"a": 10.941, "b": 7.08, "c": 6.723, "beta": 125.88}, "sites": [["Co", "2a", 0, 0, 0], ["O", "4i", 0.2941, 0, 0.7073], ["O", "8j", 0.0411, 0.201, 0.2567], ["H", "4i", 0.1941, 0, 0.5524], ["H", "4i", 0.279, 0, 0.8373], ["H", "8j", 0.0456, 0.2599, 0.7616], ["H", "8j", 0.1072, 0.3068, 0.2787], ["Br", "4i", 0.2862, 0, 0.1846]], "relaxed_in": "r²SCAN+U+rVV10 (U = 2.3 eV on Co)", "starting_structure": "a calculated one from the Materials Project"}, "ground_state": {"method": "r²SCAN+U+rVV10", "program": "dft", "energy_above_hull_meV_per_atom": 0, "magnetic_order": "antiferromagnetic"}, "notes_on_the_results": {"notes": ["It isn't an altermagnet, since a translation takes one spin's atoms to the other's, which makes the two spins' bands the same at every k-point. None of the orders that were searched is one."]}}